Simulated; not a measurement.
{"series": "The ions of ZrFₙCl2, in the gas", "what_changes": "the number of F ligands, n", "about": "These values are gathered from the members' own records, and the series may have further members that aren't given here. A pair of members is compared in the methods that have both. The methods disagree on it if two put it in opposite orders, each by more than any stated margin, and it's otherwise too close to tell if one is within that margin. Signs are counted likewise. A percentage is null where the mean size is within the margin. Agreement between methods doesn't show that they're right.", "quantities": [{"quantity": "the vertical ionisation energy, in eV", "methods_and_checks": ["Single points in PySCF, in a triple-zeta basis with diffuse functions (quadruple zeta for CCSD(T)), on ωB97X-D3(BJ) structures, with a shared spin–orbit shift and, unless the value is vertical, zero-point energy. A member may never have been made. The check that follows covers only the members that are marked as within it. On 24 measured vertical ionisation energies of transition metals' compounds (d⁰ and d¹⁰ halides and oxides, metallocenes and two carbonyls), ωB97M-V is off by a mean of 0.22 eV (2.3%), which passes the limit of 5% that was set beforehand, as do its trends."], "members": [{"member": "ZrCl2", "note": "It's within the check. The lowest state of ZrCl2⁺ at the neutral's structure differs from the neutral's by more than one electron's orbital, so a spectrum's first strong band may be another's.", "ωB97M-V": 7.42, "PBE0-D3(BJ)": 7.54, "r²SCAN-D4": 7.58, "B2GP-PLYP-D3(BJ)": 7.51, "CCSD(T)": 7.57}, {"member": "ZrFCl2", "note": "It's within the check.", "ωB97M-V": 8.13, "PBE0-D3(BJ)": 8.13, "r²SCAN-D4": 8.06, "B2GP-PLYP-D3(BJ)": 8.1, "CCSD(T)": 8.13}, {"member": "ZrF2Cl2", "note": "It's within the check.", "ωB97M-V": 12.24, "PBE0-D3(BJ)": 11.88, "r²SCAN-D4": 11.69, "B2GP-PLYP-D3(BJ)": 12.13, "CCSD(T)": 12.3}], "agreement": {"margin": 0.05, "all methods": {"on_each_member's_sign": {"agree": 3, "disagree": 0}, "on_each_pair's_order": {"agree": 3, "disagree": 0}}, "PBE0-D3(BJ) against ωB97M-V": {"on_each_member's_sign": {"agree": 3, "disagree": 0}, "on_each_pair's_order": {"agree": 3, "disagree": 0}, "mean_difference": -0.08, "mean_absolute_difference_as_percent_of_the_mean_size": 1.7, "mean_absolute_difference_in_changes_between_members_as_percent_of_their_mean_size": 10.0}, "r²SCAN-D4 against ωB97M-V": {"on_each_member's_sign": {"agree": 3, "disagree": 0}, "on_each_pair's_order": {"agree": 3, "disagree": 0}, "mean_difference": -0.153, "mean_absolute_difference_as_percent_of_the_mean_size": 2.8, "mean_absolute_difference_in_changes_between_members_as_percent_of_their_mean_size": 14.7}, "B2GP-PLYP-D3(BJ) against ωB97M-V": {"on_each_member's_sign": {"agree": 3, "disagree": 0}, "on_each_pair's_order": {"agree": 3, "disagree": 0}, "mean_difference": -0.0167, "mean_absolute_difference_as_percent_of_the_mean_size": 0.8, "mean_absolute_difference_in_changes_between_members_as_percent_of_their_mean_size": 4.1}, "CCSD(T) against ωB97M-V": {"on_each_member's_sign": {"agree": 3, "disagree": 0}, "on_each_pair's_order": {"agree": 3, "disagree": 0}, "mean_difference": 0.07, "mean_absolute_difference_as_percent_of_the_mean_size": 0.8, "mean_absolute_difference_in_changes_between_members_as_percent_of_their_mean_size": 3.1}}}, {"quantity": "the adiabatic ionisation energy, in eV", "methods_and_checks": ["Single points in PySCF, in a triple-zeta basis with diffuse functions (quadruple zeta for CCSD(T)), on ωB97X-D3(BJ) structures, with a shared spin–orbit shift and, unless the value is vertical, zero-point energy. A member may never have been made. Each ion has the lowest form that any start reached. Other isomers weren't searched for, and may lie lower. The check that follows covers only the members that are marked as within it. On 23 measured adiabatic ionisation energies of transition metals' compounds (small oxides, carbonyls, Cp compounds and three monofluorides), ωB97M-V is off by a mean of 0.22 eV (2.9%), which passes the limit of 5% that was set beforehand, as do its trends."], "members": [{"member": "ZrCl2", "ωB97M-V": 7.2, "PBE0-D3(BJ)": 7.22, "r²SCAN-D4": 7.2, "B2GP-PLYP-D3(BJ)": 7.23, "CCSD(T)": 7.26}, {"member": "ZrFCl2", "ωB97M-V": 7.91, "PBE0-D3(BJ)": 7.87, "r²SCAN-D4": 7.82, "B2GP-PLYP-D3(BJ)": 7.89, "CCSD(T)": 7.93}, {"member": "ZrF2Cl2", "ωB97M-V": 11.39, "PBE0-D3(BJ)": 11.23, "r²SCAN-D4": 11.2, "B2GP-PLYP-D3(BJ)": 11.42, "CCSD(T)": 11.52}], "agreement": {"margin": 0.05, "all methods": {"on_each_member's_sign": {"agree": 3, "disagree": 0}, "on_each_pair's_order": {"agree": 3, "disagree": 0}}, "PBE0-D3(BJ) against ωB97M-V": {"on_each_member's_sign": {"agree": 3, "disagree": 0}, "on_each_pair's_order": {"agree": 3, "disagree": 0}, "mean_difference": -0.06, "mean_absolute_difference_as_percent_of_the_mean_size": 0.8, "mean_absolute_difference_in_changes_between_members_as_percent_of_their_mean_size": 4.3}, "r²SCAN-D4 against ωB97M-V": {"on_each_member's_sign": {"agree": 3, "disagree": 0}, "on_each_pair's_order": {"agree": 3, "disagree": 0}, "mean_difference": -0.0933, "mean_absolute_difference_as_percent_of_the_mean_size": 1.1, "mean_absolute_difference_in_changes_between_members_as_percent_of_their_mean_size": 4.5}, "B2GP-PLYP-D3(BJ) against ωB97M-V": {"on_each_member's_sign": {"agree": 3, "disagree": 0}, "on_each_pair's_order": {"agree": 3, "disagree": 0}, "mean_difference": 0.0133, "mean_absolute_difference_as_percent_of_the_mean_size": 0.3, "mean_absolute_difference_in_changes_between_members_as_percent_of_their_mean_size": 1.2}, "CCSD(T) against ωB97M-V": {"on_each_member's_sign": {"agree": 3, "disagree": 0}, "on_each_pair's_order": {"agree": 3, "disagree": 0}, "mean_difference": 0.07, "mean_absolute_difference_as_percent_of_the_mean_size": 0.8, "mean_absolute_difference_in_changes_between_members_as_percent_of_their_mean_size": 2.6}}}, {"quantity": "the adiabatic electron affinity, in eV", "methods_and_checks": ["Single points in PySCF, in a triple-zeta basis with diffuse functions (quadruple zeta for CCSD(T)), on ωB97X-D3(BJ) structures, with a shared spin–orbit shift and, unless the value is vertical, zero-point energy. A member may never have been made. Each ion has the lowest form that any start reached. Other isomers weren't searched for, and may lie lower. The check that follows covers only the members that are marked as within it. On 36 measured adiabatic electron affinities of transition metals' compounds (mostly oxides and carbonyls, with only two halides), ωB97M-V is off by a mean of 0.20 eV (9.8%), which passes the limit of 12% that was set beforehand, as do its trends."], "members": [{"member": "ZrCl2", "ωB97M-V": 1.56, "PBE0-D3(BJ)": 1.27, "r²SCAN-D4": 1.33, "B2GP-PLYP-D3(BJ)": 1.47, "CCSD(T)": 1.58}, {"member": "ZrFCl2", "note": "The methods disagree on the spin of ZrFCl2⁻: the triplet is lower in r²SCAN-D4, by up to 0.02 eV. The relaxed ZrFCl2⁻ is taken as the singlet in every method.", "ωB97M-V": 1.3, "PBE0-D3(BJ)": 1.12, "r²SCAN-D4": 1.05, "B2GP-PLYP-D3(BJ)": 1.25, "CCSD(T)": 1.36}, {"member": "ZrF2Cl2", "ωB97M-V": 1.2, "PBE0-D3(BJ)": 1.14, "r²SCAN-D4": 1.12, "B2GP-PLYP-D3(BJ)": 1.12, "CCSD(T)": 1.14}], "agreement": {"margin": 0.05, "all methods": {"on_each_member's_sign": {"agree": 3, "disagree": 0}, "on_each_pair's_order": {"agree": 2, "disagree": 1}}, "PBE0-D3(BJ) against ωB97M-V": {"on_each_member's_sign": {"agree": 3, "disagree": 0}, "on_each_pair's_order": {"agree": 2, "disagree": 0, "too_close_to_tell": 1}, "mean_difference": -0.177, "mean_absolute_difference_as_percent_of_the_mean_size": 13.1, "mean_absolute_difference_in_changes_between_members_as_percent_of_their_mean_size": 63.9}, "r²SCAN-D4 against ωB97M-V": {"on_each_member's_sign": {"agree": 3, "disagree": 0}, "on_each_pair's_order": {"agree": 2, "disagree": 1}, "mean_difference": -0.187, "mean_absolute_difference_as_percent_of_the_mean_size": 13.8, "mean_absolute_difference_in_changes_between_members_as_percent_of_their_mean_size": 47.2}, "B2GP-PLYP-D3(BJ) against ωB97M-V": {"on_each_member's_sign": {"agree": 3, "disagree": 0}, "on_each_pair's_order": {"agree": 3, "disagree": 0}, "mean_difference": -0.0733, "mean_absolute_difference_as_percent_of_the_mean_size": 5.4, "mean_absolute_difference_in_changes_between_members_as_percent_of_their_mean_size": 11.1}, "CCSD(T) against ωB97M-V": {"on_each_member's_sign": {"agree": 3, "disagree": 0}, "on_each_pair's_order": {"agree": 3, "disagree": 0}, "mean_difference": 0.00667, "mean_absolute_difference_as_percent_of_the_mean_size": 3.4, "mean_absolute_difference_in_changes_between_members_as_percent_of_their_mean_size": 33.3}}}, {"quantity": "the peak of the total cross section for ionisation by electrons, in Å²", "methods_and_checks": ["The binary-encounter-Bethe (BEB) model, on PySCF's Hartree–Fock orbitals with its threshold moved to DFT's ionisation energy, or on G₀W₀'s levels from ωB97X-D3(BJ). Both have core potentials beyond Ne. On 1 measured peak cross section of a transition metal's compound, BEB on Hartree–Fock's levels is off by 0.30 Å² (2.0%), but that is too few to judge."], "members": [{"member": "ZrCl2", "BEB on Hartree–Fock's levels": 11.1, "BEB on G₀W₀'s levels": 12.5}, {"member": "ZrFCl2", "BEB on Hartree–Fock's levels": 10.8, "BEB on G₀W₀'s levels": 12.3}, {"member": "ZrF2Cl2", "BEB on Hartree–Fock's levels": 10.7, "BEB on G₀W₀'s levels": 12.4}], "agreement": {"BEB on G₀W₀'s levels against BEB on Hartree–Fock's levels": {"on_each_member's_sign": {"agree": 3, "disagree": 0}, "on_each_pair's_order": {"agree": 2, "disagree": 1}, "mean_difference": 1.53, "mean_absolute_difference_as_percent_of_the_mean_size": 14.1, "mean_absolute_difference_in_changes_between_members_as_percent_of_their_mean_size": 75.0}}}, {"quantity": "the mean static electronic polarisability, in Å³", "methods_and_checks": ["ωB97M-V without its VV10 term, in PySCF, with all electrons in x2c-TZVPPall and diffuse functions. The polarisability is the electronic part alone, from the dipole in small static fields. The check that follows covers only the members that are marked as within it. On 16 measured polarisabilities (of hydrides, halides, three metallocenes and OsO4), ωB97M-V is off by a mean of 0.31 Å³ (3.6%), which passes the limit of 6% that was set beforehand, as do its trends."], "members": [{"member": "ZrCl2", "ωB97M-V": 13.9}, {"member": "ZrFCl2", "ωB97M-V": 10.5}, {"member": "ZrF2Cl2", "ωB97M-V": 9.7}]}]}